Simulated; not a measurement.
{"material": "amorphous Sb₁₂In₁₁Te₇₇", "family": "selector and phase-change alloys", "design": {"base": "Te", "second": "Sb", "second_percent": 12, "third": "In", "third_percent": 11, "fourth": null, "fourth_percent": 0}, "nominal_atomic_percent": {"In": 11.0, "Sb": 12.0, "Te": 77.0}, "method": "One cell of this glass, which learned potentials quenched from the melt and DFT then relaxed. One cell's values scatter about the glass's. The melts were cooled under a load, which was chosen to bring six trial glasses near their measured densities. So fast a quench leaves more disorder than a real glass has, and the composition may really crystallise or unmix. VASP then calculated the cells in r²SCAN+rVV10 at one k-point, without spin. A cell counts as relaxed if no force is over 0.15 eV/Å. A learned potential proposes how the ions follow a strain or a field, and directions in which it slides are pinned. That can leave one cell's modulus a fifth too high. The moduli are Voigt's averages, an upper bound. Neighbours are counted within 0.4 Å of the sum of their covalent radii but not across four-membered rings, and their means are over the atoms. The mean bond length averages each kind of bond's median. The formation energy is from the elements' crystals and molecules, whose runs had their own cutoff and k-meshes, with no correction. The electrons' responses are plain r²SCAN's. The spectrum is of independent electrons on a finer mesh, with the empty bands raised by HSE06's shift. Tauc's line is fitted where α is 100,000 to 400,000 per cm. The index is at 1550 nm, from that spectrum alone. The index leaves out the defects' absorption, below the Tauc gap or under 0.25 eV in r²SCAN. A nearly gapless cell's index can be a fifth from the others'.", "check_against_measurements": {"summary": "Against measurements on chalcogenide films and glasses, this method's mean error, and its root-mean-square error in a change, were: density 3% low and 4% (32 cases, and 1 with no value); Young's modulus 14% low and 20% (32 cases); index 7% high and 11% (18 cases); dielectric constant κ 4% high and 24% (8 cases, and 2 with no value); Tauc gap 22% low and 29% (27 cases). Over amorphous materials of all sorts, they were 1% high and 2% for 50 bond lengths, and 1% high and 13% for 53 coordination numbers. Between like materials the Tauc gap did no better than predicting no change. There were too few cases to judge dielectric constant κ. No formation energy or thermal conductivity was compared.", "properties": {"density": {"bar": "met", "least_change_taken_as_resolved": "10%"}, "Young's modulus": {"bar": "missed, with an error in a change of 20%, against a bar of 13% and 44% for predicting no change", "least_change_taken_as_resolved": "22%"}, "refractive index": {"bar": "missed, with an error in a change of 11%, against a bar of 3.5% and 22% for predicting no change", "least_change_taken_as_resolved": "13%"}, "mean bond length": {"bar": "missed, with an error in a change of 2.7% among films, against a bar of 2% and 22% for predicting no change", "least_change_taken_as_resolved": "4%"}, "mean coordination number": {"bar": "missed, with an error in a change of 13% (15% among films), against a bar of 10% and 69% for predicting no change", "least_change_taken_as_resolved": "17%"}}, "failed": {"Tauc gap, between like materials": "an error in a change of 29%, against a bar of 9% and 24% for predicting no change"}}, "atoms_in_the_cell": {"In": 11, "Sb": 13, "Te": 79}, "density_g_per_cm3": 5.764, "youngs_modulus_gpa": 19.776, "mean_coordination": 2.621, "mean_bond_length_angstrom": 2.86, "formation_energy_ev_per_atom": -0.032, "bulk_modulus_gpa": 15.701, "shear_modulus_gpa": 7.665, "failures": [], "structure_from_the_learned_potential": {"cubic_cell_side_angstrom": 15.277, "positions_angstrom": {"In": [[12.485, 13.009, 4.664], [7.983, 14.334, 9.804], [1.747, 0.738, 14.667], [1.528, 12.439, 8.821], [1.353, 12.387, 4.837], [4.33, 5.05, 9.672], [1.663, 4.059, 1.876], [4.055, 11.369, 1.448], [13.764, 6.143, 1.418], [5.151, 4.46, 2.943], [9.738, 7.527, 1.286]], "Sb": [[4.583, 13.734, 6.966], [11.78, 9.628, 10.952], [1.438, 8.01, 10.684], [4.845, 2.754, 14.214], [7.3, 11.01, 4.329], [14.652, 3.678, 13.324], [13.021, 3.99, 4.603], [8.038, 7.495, 9.961], [9.895, 15.214, 3.32], [9.004, 3.496, 9.306], [12.689, 1.508, 7.458], [10.466, 9.564, 6.406], [12.324, 13.265, 10.425]], "Te": [[0.521, 13.996, 13.134], [12.12, 0.541, 14.829], [2.991, 10.251, 11.497], [8.096, 9.914, 1.491], [7.41, 10.418, 12.188], [3.468, 14.298, 9.607], [8.099, 8.066, 5.578], [7.853, 3.784, 3.165], [5.741, 8.201, 11.572], [1.289, 8.671, 1.936], [12.207, 11.843, 12.981], [4.384, 6.009, 5.18], [12.779, 13.241, 0.896], [0.063, 14.073, 6.894], [13.52, 5.1, 10.868], [3.449, 2.783, 8.189], [5.929, 12.711, 15.111], [10.295, 11.471, 9.471], [0.152, 6.173, 14.46], [3.824, 5.394, 0.635], [2.933, 9.211, 15.079], [10.324, 4.91, 7.091], [6.788, 5.588, 8.276], [2.402, 15.151, 5.711], [11.898, 8.275, 4.253], [8.176, 3.629, 0.29], [4.002, 0.5, 1.092], [6.229, 1.221, 7.032], [12.577, 7.448, 13.468], [8.223, 2.925, 12.503], [12.363, 8.598, 0.818], [2.652, 2.336, 12.548], [11.878, 13.934, 7.259], [14.657, 1.817, 5.169], [3.198, 7.687, 8.506], [1.676, 12.964, 1.985], [4.38, 13.372, 12.948], [13.772, 10.637, 7.36], [1.346, 7.713, 6.382], [2.517, 4.118, 5.921], [7.08, 0.476, 3.253], [9.82, 5.482, 11.139], [6.189, 1.257, 9.944], [5.674, 13.314, 3.701], [11.254, 1.831, 10.147], [0.006, 1.182, 9.462], [10.948, 7.721, 8.49], [7.818, 6.343, 14.877], [1.088, 10.696, 13.512], [9.976, 8.517, 12.779], [11.84, 3.514, 13.975], [5.974, 4.622, 12.258], [14.193, 10.696, 4.544], [10.016, 6.2, 3.73], [9.992, 14.856, 11.726], [9.478, 0.381, 0.55], [7.264, 11.767, 7.29], [6.491, 9.073, 7.658], [14.75, 11.394, 10.449], [13.27, 4.617, 7.477], [5.981, 12.29, 10.641], [15.098, 2.268, 0.781], [14.902, 11.129, 1.266], [11.665, 4.285, 1.398], [9.571, 12.48, 13.537], [9.972, 12.363, 3.425], [4.683, 9.702, 3.71], [3.064, 11.125, 6.727], [6.045, 7.987, 1.675], [0.116, 5.719, 3.67], [0.426, 4.009, 9.534], [10.522, 2.409, 5.658], [13.557, 14.979, 3.028], [6.539, 0.665, 13.0], [3.382, 2.189, 3.347], [8.48, 14.801, 7.017], [14.19, 7.881, 7.649], [14.009, 0.536, 11.935], [2.75, 5.864, 11.954]]}}, "structure_relaxed_by_dft": {"cubic_cell_side_angstrom": 15.5, "positions_angstrom": {"In": [[12.567, 13.206, 4.764], [8.147, 14.656, 10.037], [1.711, 0.794, 14.874], [1.579, 12.594, 8.94], [1.18, 12.32, 4.983], [4.433, 5.172, 9.85], [1.582, 4.108, 1.89], [4.224, 11.601, 1.434], [13.882, 6.068, 1.378], [5.063, 4.465, 3.035], [9.917, 7.5, 1.316]], "Sb": [[4.548, 14.032, 7.073], [11.991, 9.804, 11.207], [1.498, 8.15, 10.712], [4.928, 2.819, 14.481], [7.463, 11.238, 4.427], [14.793, 3.741, 13.397], [12.958, 3.854, 4.607], [8.182, 7.724, 10.253], [10.041, 0.076, 3.292], [9.089, 3.598, 9.698], [12.685, 1.523, 7.578], [10.583, 9.493, 6.447], [12.471, 13.453, 10.502]], "Te": [[0.599, 14.228, 13.258], [12.434, 0.47, 15.052], [2.999, 10.451, 11.418], [8.27, 9.901, 1.521], [7.597, 10.675, 12.46], [3.428, 14.572, 9.652], [8.221, 8.089, 5.657], [7.8, 3.795, 3.225], [6.038, 8.365, 12.041], [1.509, 8.629, 1.72], [12.44, 12.02, 13.097], [4.408, 5.968, 5.336], [13.232, 13.399, 0.92], [0.128, 14.212, 6.905], [13.764, 5.08, 10.962], [3.538, 2.862, 8.428], [5.784, 13.211, 15.18], [10.515, 11.555, 9.557], [0.026, 6.213, 14.607], [3.79, 5.447, 0.7], [3.283, 9.354, 15.221], [10.463, 5.123, 7.343], [6.939, 5.75, 8.577], [2.386, 15.384, 5.69], [12.092, 8.144, 4.41], [8.121, 3.753, 0.408], [3.966, 0.543, 1.131], [6.268, 1.188, 7.232], [12.716, 7.593, 13.729], [8.345, 3.177, 12.74], [12.57, 8.627, 0.866], [2.716, 2.419, 12.81], [11.983, 14.176, 7.384], [14.728, 1.807, 5.332], [3.271, 7.779, 8.561], [1.727, 12.991, 2.193], [4.548, 13.594, 12.76], [14.206, 10.849, 7.54], [1.395, 7.782, 6.402], [2.514, 4.14, 6.172], [7.194, 0.516, 3.305], [9.935, 5.682, 11.452], [6.263, 1.261, 10.198], [5.893, 13.489, 3.555], [11.355, 1.871, 10.383], [15.364, 1.262, 9.456], [11.122, 7.798, 8.646], [7.847, 6.436, 15.184], [1.39, 10.828, 13.69], [10.133, 8.728, 13.039], [11.982, 3.376, 14.069], [5.972, 4.749, 12.495], [14.189, 10.815, 4.632], [10.183, 6.151, 3.784], [10.171, 15.092, 11.969], [9.788, 0.447, 0.496], [7.393, 11.974, 7.293], [6.659, 9.249, 7.675], [14.903, 11.649, 10.515], [13.24, 4.736, 7.327], [6.248, 12.428, 10.739], [15.265, 2.292, 0.771], [15.404, 11.109, 1.23], [11.593, 4.44, 1.141], [9.869, 12.697, 13.803], [10.079, 12.723, 3.422], [4.792, 9.934, 3.737], [3.077, 11.283, 6.814], [6.128, 8.129, 1.811], [0.001, 5.759, 3.653], [0.572, 3.952, 9.924], [10.505, 2.508, 5.782], [13.805, 15.103, 3.116], [6.739, 0.834, 13.193], [3.295, 2.197, 3.385], [8.597, 15.088, 7.256], [14.559, 8.095, 7.726], [14.313, 0.455, 11.994], [2.835, 6.046, 12.072]]}}, "run_times": ["melt and quench on a learned NEP in LAMMPS, and an anneal on PET-MAD-S 1.6, 6 runs (97 to 103 atoms): 614 to 855 s each on 4 vCPUs (Intel Xeon).", "r²SCAN+rVV10 relaxation in VASP, 6 runs (97 to 103 atoms): 753 to 1,938 s each on 16 vCPUs (AMD EPYC, Intel Xeon).", "r²SCAN response to a field in VASP (97 atoms): 4,180 s on 16 vCPUs (Intel Xeon).", "r²SCAN+rVV10 force constants in VASP (97 atoms): 713 s on 16 vCPUs (AMD EPYC).", "r²SCAN+rVV10 elastic constants in VASP, 6 runs (97 to 103 atoms): 890 to 4,212 s each on 16 vCPUs (AMD EPYC, Intel Xeon).", "HSE06 levels in VASP, 4 runs (97 to 103 atoms): 202 to 283 s each on 16 vCPUs (AMD EPYC, Intel Xeon).", "r²SCAN optical spectrum in VASP, 4 runs (97 to 103 atoms): 425 to 540 s each on 16 vCPUs (Intel Xeon).", "r²SCAN response to a field in VASP, with no result, 3 runs: 68 to 160 s each on 16 vCPUs (AMD EPYC, Intel Xeon)."]}